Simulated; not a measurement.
{"formula": "CoP4O11", "space_group": "P2_1/c", "property": "band gap and magnetic moments under pressure", "method": {"name": "r²SCAN+U (U = 2.3 eV on Co), from cells of slightly less and more volume with the shape and atoms relaxed, at 0 K", "program": "dft", "known_error": "In our tests of r²SCAN on nine mostly stiff crystals without moments, the gap's dE/d ln V was on average 1.0 eV from the measured one and its dE/dP 7 meV per GPa, though a soft crystal's error per GPa can be many times that, and those tests say nothing of a magnet's slopes."}, "notes": ["The remaining notes are on the crystal's structure and ground state.", "In our tests on oxides, the gap in r²SCAN with a U missed measured ones by 0.5 eV on average, and was about as often too wide as too narrow.", "r²SCAN+U can choose the wrong magnetic order, or give one to a crystal that really has none."], "caution": "Some of these results are doubtful; see the notes after them.", "values": {"gap_slope_with_pressure_meV_per_GPa": -25.2, "gap_slope_with_log_volume_eV": 1.02, "least_direct_gap_slope_with_log_volume_eV": 1.57, "log_moment_slope_with_log_volume": -0.01, "hydrostatic_bulk_modulus_GPa": 40.4}, "structure": {"cell": {"a": 5.374, "b": 22.308, "c": 7.461, "beta": 110.2}, "sites": [["Co", "4e", 0.0044, 0.1141, 0.3707], ["P", "4e", 0.3077, 0.072, 0.8118], ["P", "4e", 0.3219, 0.6783, 0.5522], ["P", "4e", 0.3957, 0.6955, 0.9654], ["P", "4e", 0.4019, 0.0355, 0.2061], ["O", "4e", 0.0733, 0.076, 0.6396], ["O", "4e", 0.0862, 0.655, 0.4031], ["O", "4e", 0.1914, 0.6825, 0.0499], ["O", "4e", 0.2192, 0.0454, 0.3108], ["O", "4e", 0.2324, 0.0451, 0.9793], ["O", "4e", 0.2538, 0.6943, 0.7337], ["O", "4e", 0.3409, 0.5658, 0.2524], ["O", "4e", 0.3519, 0.1632, 0.4856], ["O", "4e", 0.4289, 0.1357, 0.8837], ["O", "4e", 0.4473, 0.5369, 0.7036], ["O", "4e", 0.462, 0.7334, 0.4974]], "relaxed_in": "r²SCAN+U (U = 2.3 eV on Co)", "starting_structure": "a measured one from the Crystallography Open Database"}, "ground_state": {"method": "r²SCAN+U", "program": "dft", "energy_above_hull_meV_per_atom": 0, "band_gap_eV": 3.82, "magnetic_order": "ferromagnetic", "kind_of_order_is_decided_in_this_method": false}, "notes_on_the_results": {"notes": ["With 2% less and more volume (steps of 0.02 in ln V), and the shape and atoms relaxed, in the same magnetic order, the pressure changes by +0.82 and −0.79 GPa, which is a bulk modulus of 40.4 GPa. Each 1% of volume changes a by 0.63%, b by 0.16% and c by 0.36%, and the angles too.", "The r²SCAN+U gap changes by −19 meV when squeezed and by +22 meV when stretched, so dE/d ln V is 1.02 eV and dE/dP is −25.2 meV per GPa.", "The least direct gap changes by −31 meV when squeezed and by +31 meV when stretched, so its dE/d ln V is 1.57 eV and its dE/dP is −38.8 meV per GPa.", "The integral of the spin density's size, which is 0.19 μB per atom, changes by +0.02% when squeezed and by −0.02% when stretched, so d ln m/d ln V is −0.01. The net moment doesn't change.", "Its elastic constants didn't settle whether the structure is mechanically stable, and these results are for it with its symmetry kept.", "The remaining notes are on the crystal's structure and ground state.", "The magnetic order is undecided, since the lowest states are too close to rank with confidence.", "The gap depends on the order: in r²SCAN+U and on the same k-points, another state, with opposed spins and no net moment, has a gap that is 0.14 eV wider."]}, "run_times": {"this_property": ["r²SCAN+U relaxation in a fixed cell, 9 runs (64 atoms, 48 k-points, spin-polarised): from 3.5 min (4 steps) to 8.3 min (7 steps) on 16 vCPUs (AMD EPYC), summing to 57 min.", "r²SCAN+U single point with band energies, 3 runs (64 atoms, 48 k-points, bands at 43 k-points, spin-polarised): 2.1 to 3.4 min each on 16 vCPUs (AMD EPYC), summing to 7.8 min.", "Together these used 17 vCPU-hours."]}}